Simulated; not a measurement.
{"formula": "FeN", "space_group": "P6_3/mmc", "property": "optical response and colour of a metal", "method": {"name": "r²SCAN", "program": "dft", "known_error": "In our tests on 21 metals, its reflectance near 633 nm missed the measured one by 4 percentage points in the median, but by 19 to 28 in copper, TiN and AuAl₂, and in an earlier test by 38 in VN."}, "notes": ["The spectrum is that of independent particles, without local fields or spin–orbit coupling. The free electrons' damping isn't calculated, but taken as 0.1 eV. The transitions between bands are smeared by 0.1 eV, and their lifetimes, which would smooth peaks and dips, are left out.", "A reflectance is a flat surface's at normal incidence, and the colour is that of its mirror reflection in daylight. They and ε are means over polarisations. The film is free-standing and has that mean ε, and the sunlight is AM1.5G. The sphere is far smaller than the wavelength, and a value for a range is a mean over photon energy.", "These are the figures of the magnetic order that is given, and can change much with that order. The plasma energy and colour can be far off if the moments are false.", "The lowest plasmon is taken as the first energy at which ε₁ rises through zero with an ε₂ under 2, or under 5 if that zero is sharp. The strongest peak of energy loss can lie far higher. Over 8 eV ε₁ often grazes zero, so the plasmon can be many eV wide, and another zero could have counted. Its energy hasn't been tested against measurement.", "The remaining notes are on the crystal's structure and ground state.", "A real form can lie above another if it is made at high pressure or temperature. DFT can also misrank two forms, as r²SCAN puts rutile above anatase, and hcp Co above bcc.", "r²SCAN can give a metal moments that are too large, or that the real one lacks, and can choose the wrong order."], "structure": {"cell": {"a": 2.819, "c": 5.039}, "sites": [["Fe", "2a", 0, 0, 0], ["N", "2c", "1/3", "2/3", 0.25]], "relaxed_in": "r²SCAN", "starting_structure": "a calculated one from the Materials Project"}, "values": {"unscreened_plasma_energy_of_free_electrons_eV": 2.51, "least_unscreened_plasma_energy_over_polarisations_eV": 2.39, "polarisation_of_plasmon_and_onset": "along c", "lowest_plasmon_eV": 10.54, "interband_onset_eV": null, "reflectance_percent": {"450 nm": 51, "550 nm": 55, "633 nm": 60, "650 nm": 61}, "permittivity_at_633_nm": {"ε1": -5.3, "ε2": 22}, "interband_ε2": {"0.5 eV": 80, "0.75 eV": 59, "1 eV": 43, "1.25 eV": 33, "1.5 eV": 31, "2 eV": 21, "3 eV": 12, "5 eV": 6.5}, "plasmonic_quality_−ε1/ε2_at_633_nm": 0.24, "colour_CIELAB": {"L*": 80, "a*": 1, "b*": 4, "C*": 4}, "sunlight_absorbed_by_an_opaque_piece_percent": 40, "daylight_through_a_10_nm_film_percent": 24, "width_of_hyperbolic_range_eV": 0.0, "absorption_of_a_small_sphere_in_water_um2_per_um3": {"400 to 700 nm": 17, "700 to 1350 nm": 4.4}, "mean_interband_ε2_from_800_to_2500_nm": 46}, "ground_state": {"method": "r²SCAN", "program": "dft", "energy_above_hull_meV_per_atom": 172, "magnetic_order": "antiferromagnetic"}, "notes_on_the_results": {"notes": ["The free electrons' plasma energy is 2.51 eV (2.4 across c and 2.7 along c). The plasmon is given for light polarised along c, where the crystal conducts best. That polarisation's ε₁ first rises through zero at 1.05 eV, but with an ε₂ of 29 that is too damped to count as a plasmon. The lowest zero that is sharp, or has little loss, is the plasmon at 10.54 eV. By axis, the lowest plasmons are: 6.75 eV (a zero at 0.26 eV is too damped) across c and none under 8 eV (a zero at 1.05 eV is too damped) along c.", "Up to 8 eV, the mean ε₂ of the transitions between bands has a local peak of 11 at 4.2 eV. For light polarised along c, the ε₂ of the transitions between bands is already over 1 at 0.3 eV, the lowest energy that is looked at, so no onset is given. A clear window, in which it stays under 1 just above the plasmon, is looked for only where the plasmon lies under 5 eV.", "At 633 nm, depending on the polarisation, it reflects 58% across c and 63% along c, a contrast of 5 points.", "Between 0.5 and 5 eV, a small sphere of it in water absorbs with its most prominent peak at 3.64 eV, where its cross-section for each volume is 49 μm² per μm³ and ε is −1.4 + 6.7i. By 5 eV that cross-section has risen further, to 75. The sphere's plasmon needs ε₁ near −3.5 and a small ε₂.", "From 1.05 eV to 1.70 eV, ε₁ is negative for one polarisation and positive for another, and that is the widest of several such stretches. But to count as hyperbolic it has to be larger in size than ε₂ in both, and no such range is 0.05 eV wide. Within that stretch it comes nearest at 1.58 eV, where ε is −5.8 + 26i across c and 9.1 + 41i along c.", "The remaining notes are on the crystal's structure and ground state.", "The crystal lies 172 meV per atom above another structure of this formula, a measured one (COD 1535284) in space group F-43m."]}, "run_times": {"this_property": ["r²SCAN single point with independent-particle optics (4 atoms, 6,877 k-points, 24 empty bands, spin-polarised): 8.0 min on 16 vCPUs (AMD EPYC)."]}}